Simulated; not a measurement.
{"formula": "Sc12Cu6Sn", "space_group": "Im-3", "property": "relaxed structure and formation energy", "method": {"name": "r²SCAN", "program": "dft", "known_error": "On alloys and other crystals with few anions or none in our tests, it missed measured formation enthalpies by 0.05 eV per atom and volumes by 1.5% on average. Its competing phases and elements may have used any of our builds. Put on one zero, their energies agreed within 0.13 meV per atom in nine of ten, but about one magnetic run in fifty ended in another state."}, "notes": ["A learned potential took the relaxation's first steps, and DFT finished it. No distortion of lower symmetry was looked for, except any that an order of spins or orbitals brings, so the crystal may be unstable against one.", "The values with spin–orbit coupling rest on a further run, with no atom moved. All the others leave it out.", "The hull is built from a list of measured and predicted phases of these elements, in the same method. Most of those were relaxed by a learned potential and then loosely by DFT, which in a few left the potential's cell as it was.", "In our tests the cohesive energies of 22 transition metals missed by 0.4 eV per atom on average, and a compound carries its elements' errors in proportion.", "The states at the Fermi level are averaged over about 0.1 eV.", "The formation energy is relative to hcp Sc (ferromagnetic in r²SCAN, unlike the real metal; the moments lower that metal by about 40 meV per Sc atom), fcc Cu and grey Sn.", "Our list of phases has no other structure of this formula, so none was compared.", "r²SCAN puts grey tin, the reference for Sn, about 0.1 eV per atom too far below white tin, the metal (against the real difference in Mehl et al., arXiv:2010.07168). So a metal's formation energy can be about 0.1 eV too high for each Sn atom, as our fit to measured intermetallics also finds, with a wide scatter. That changes its energy above the hull only where elemental Sn is a competing phase."], "structure": {"cell": {"a": 9.154}, "sites": [["Sc", "24g", 0, 0.1905, 0.295], ["Cu", "12e", 0.1287, 0, 0.5], ["Sn", "2a", 0, 0, 0]], "relaxed_in": "r²SCAN", "before_relaxation": {"source": "a calculated one from the Alexandria database", "space_group": "Im-3", "cell": {"a": 9.189}, "sites": [["Sc", "24g", 0, 0.1905, 0.2929], ["Cu", "12e", 0.1296, 0, 0.5], ["Sn", "2a", 0, 0, 0]]}}, "values": {"formation_energy_eV_per_atom": -0.249, "energy_above_hull_meV_per_atom": 44, "cohesive_energy_eV_per_atom": 4.19, "band_gap_eV": 0.0, "states_at_fermi_level_per_eV_per_atom": 0.88, "unenhanced_sommerfeld_coefficient_mJ_per_K2_per_mol_of_atoms": 2.07, "density_g_per_cm3": 4.5, "volume_Å3_per_atom": 20.19, "magnetic_order": "none", "formation_energy_with_spin_orbit_eV_per_atom": -0.25, "band_gap_with_spin_orbit_eV": 0.0, "states_at_fermi_level_with_spin_orbit_per_eV_per_atom": 0.88, "dimensions_of_bonding": 3, "is_polar": false, "nearest_neighbours_Å": {"Cu–Cu": 2.36, "Sc–Cu": 2.5, "Sc–Sn": 3.21}, "neighbours": {"Sc": "4 Cu (1 at 2.50, 2 at 2.82 and 1 at 3.22 Å), 1 Sn at 3.21 Å and 9 Sc (4 at 3.35, 4 at 3.40 and 1 at 3.49 Å)", "Cu": "1 Cu at 2.36 Å and 8 Sc (2 at 2.50, 4 at 2.82 and 2 at 3.22 Å)", "Sn": "12 Sc at 3.21 Å [icosahedron]"}, "lowest_mixture_of_other_formulas": [{"formula": "Sc2Cu", "space_group": "Pnma", "share_of_atoms": 0.684, "formation_energy_eV_per_atom": -0.205, "structure_is_by_analogy": true}, {"formula": "ScCu", "space_group": "Pm-3m", "share_of_atoms": 0.175, "formation_energy_eV_per_atom": -0.27, "structure_is_from": "the Materials Project"}, {"formula": "Sc5Sn3", "space_group": "P6_3/mcm", "share_of_atoms": 0.14, "formation_energy_eV_per_atom": -0.753, "structure_is_from": "the Materials Project"}], "energy_above_that_mixture_meV_per_atom": 44}, "notes_on_the_results": {"notes": ["No lower state came from starting with parallel or opposed spins. The first, coarse run had moments, which died in the relaxation."]}, "run_times": {"relaxation_and_ground_state": ["The learned potential PET-MAD, first guess at the structure, which DFT may not use (19 atoms): 12 s on 4 vCPUs (Intel Xeon).", "r²SCAN single point, 4 runs (19 atoms): from 21 s (5×5×5 k-mesh, light settings) to 45 s (256 k-points) on 4 vCPUs (Intel Xeon), summing to 2.0 min.", "r²SCAN single point, 13 runs (spin-polarised, light settings): from 7 s (19 atoms, 5×5×5 k-mesh) to 79 s (38 atoms, 54 k-points) on 16 vCPUs (Intel Xeon), summing to 7.8 min.", "r²SCAN relaxation, 2 runs (19 atoms, 5×5×5 k-mesh, spin-polarised, 5 steps): 42 to 51 s each on 16 vCPUs (Intel Xeon).", "r²SCAN single point with band energies (19 atoms, 5×5×5 k-mesh, bands at 43 k-points): 18 s on 16 vCPUs (Intel Xeon).", "r²SCAN single point with density of states (19 atoms, 4×4×4 k-mesh, 8×8×8 k-mesh for the density of states): 20 s on 16 vCPUs (Intel Xeon).", "r²SCAN+SOC single point with density of states (19 atoms, 4×4×4 k-mesh, 8×8×8 k-mesh for the density of states): 59 s on 16 vCPUs (Intel Xeon).", "Together these used 3.1 vCPU-hours."]}}